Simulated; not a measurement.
{"subject": "A step of wet etching: the Si–O bond of SiF–O at a corner of the cage Si₄O₆, whose other corners bear H, attacked in water by HF, with 3 further water molecules", "context": "The cluster is a free molecule that stands for one site of SiO₂, with no lattice to hold it. The etchant is met in dilute HF. Clusters and etchants are crossed systematically, so this needn't be a workable etch, and one step's rate isn't a film's etch rate.", "cluster_smiles": "F[Si:1]12O[SiH]3O[SiH](O[SiH](O3)[O:2]1)O2", "etchant_smiles": "[FH:3]", "numbered_atoms": "1 is the centre, 2 leaves it, and 3 or an atom like it attacks. Protons on N, O, S and halogens are free to move, so the names are of the starting forms.", "total_charge": 0, "method": {"search": "A learned potential (OrbMol-v2), with a correction for the solvent that we fitted to DFT, searched at random for the complexes, intermediates and saddles, with protons passing directly or by way of the other molecules. It kept only paths on which the named etchant breaks the named bond, though a water may bind the centre too, and which leave the cluster's other bonds whole. So an attack by another of the molecules, on another bond or on a capping group may be faster. Most of that search ran on a quicker network that we taught to copy the potential, which then refined the lowest. All structures are closed shells, so no path by way of radicals, or of the solid's own electrons and holes, was searched.", "structures_and_vibrations": "B3LYP-D4 in PySCF, in a C-PCM continuum of water with SMD's radii (but at least 2 Å for metals), then converged the lowest candidates, followed each saddle downhill to both its ends by relaxations in short steps, and gave the vibrations, by differences of its forces. Its basis is def2-SVP on H to F, and def2-TZVP on heavier atoms without the main groups' f functions, with diffuse functions on N, chalcogens and halogens. Every structure, vibration and energy here is from DFT or beyond. ", "energies": "Final energies are single points by PySCF, in the def2-TZVPD basis with density fitting, in SMD's continuum of water at 25 °C, with SMD18's radii for Br and I and at least 2 Å for each metal. Elements past Kr have def2's scalar-relativistic core potentials, and there is no other relativity, no spin–orbit coupling and no counterpoise correction. The second continuum is C-PCM, with 1.2 times the van der Waals radii (1.32 Å for H, and at least 2.4 Å for metals) and no surface tensions. The values in a vacuum are on the same structures. There most ions with two or more negative charges don't bind their last electrons, which only the basis holds in. CCSD(T) is a composite estimate of its basis limit in a vacuum, with ωB97M-V's solvation energy added: Hartree–Fock in quadruple zeta, MP2's correlation extrapolated from triple and quadruple zeta (both by PySCF), and Psi4's DLPNO-CCSD(T) less its local MP2 in triple zeta, with its normal cut-offs, but for a tight one on pairs and looser ones on triples. The bases are jun-cc-pV(n+d)Z for H, B to F and Al to Cl, cc-pwCVnZ for the d block, and aug-cc-pwCVnZ less its highest diffuse shell for the heavier p block, with core potentials from Cu on. The d block's outer cores and the heavier p block's d shells are correlated, and other cores are frozen. On 14 small reactions of ours, the local approximation was 0.014 eV (0.6% of their mean size) from canonical CCSD(T) on average, and at most 0.04 eV (3%), and bound every complex a little too weakly.", "charges_and_bond_orders": "Charges, Wiberg's bond orders (both in intrinsic atomic orbitals) and frontier levels are ωB97M-V's in SMD. Atoms are numbered by their lines in that point's own structure, and angles are in degrees.", "free_energies": "A free energy adds to each method's energy the zero-point and thermal terms of a rigid rotor and harmonic oscillator, with Grimme's free-rotor entropy for soft modes, at 1 mol/L. Each state is the lowest arrangement that was found for it, with no symmetry number or entropy of conformers, so values are for one bond. Changes of conformer and of hydrogen bonds, the moves of protons away from an intermediate's centre or within the reactants' and products' complexes, and a metal's uptake of water are all taken to be fast.", "barriers_and_rates": "The barrier is the largest rise in free energy along the path, from the separate reactants, their complex, or any intermediate that is reached before that rise's top. B3LYP-D4, with estimated thermal terms, judges which minima off the path are so reached. But where such a minimum seemed deep enough to raise the barrier, and its way in lay within about 30 kJ/mol of that top, ωB97M-V at 25 °C settles it for all methods. Every method's barrier is along the path that is lowest by ωB97M-V, which needn't be its own lowest. Rates are Eyring's, with no tunnelling or recrossing. The continuum is that of pure water at 25 °C at every temperature, which is a rough stand-in for a hot or concentrated bath, and its own entropy is counted in the energy. Bringing molecules together costs a gas's entropy here, so a barrier from the separate reactants probably grows too fast with temperature, by roughly 15 kJ/mol in 100 K, and these rates give no reliable activation energy."}, "known_errors": "These calculations missed their check against measurements, in every method. On 31 measured rates of molecules in water, ωB97M-V's barriers are 13 kJ/mol (17%) off on average, which is over a hundredfold in rate. It orders 49 of 53 clearly different pairs of molecules' rates rightly, but its differences are about as far off as the measured ones are large. Against 19 etch rates of Si, Ge and their compounds, each taken as one site's barrier, it's 27 kJ/mol (30%) off, and orders only 16 of 21 clear pairs rightly, so it doesn't predict selectivities. Its 22 activation energies are 30 kJ/mol (51%) too low on average. No molecule tested an oxidation, fluoride's attack on Si, or any bond of Si or Ge but Si–O, and nothing tested HfO₂, ZrO₂, a low-k film or any III–V compound but AlN. For Si–O bonds, ωB97M-V's barriers are 13 kJ/mol (19%) too high on average for four methylsiloxanes with H₃O⁺ and OH⁻, but 30 (30%) too low against six etch rates of silica. In our own tests, three new searches in place of the one, with an earlier and less thorough way of following them up, moved 102 barriers by 4 kJ/mol (6%) on average, 13 of them by over 10, and by at most 26. Converging and vibrating the structures again in a triple-zeta basis on every atom moved 21 smaller cases' barriers by 1.2 kJ/mol (1.4%) on average, and by at most 4. The forces leave out the grid's response. Adding it, on a finer grid, moved 34 structures' free energies by 0.3 kJ/mol on average (0.4% of a typical barrier), and by at most 3.", "separate_reactants": {"about": "The zero of every level is the cluster alone at 1 mol/L, and the etchant together with its waters at 1 mol/L, each in the continuum.", "cluster": {"centre": "Si2", "centre's_charge": 2.02, "centre's_neighbours": [{"atoms": "Si2–O10", "group": "O(Si), which leaves", "length_ang": 1.638, "bond_order": 0.71, "charge": -1.01, "hydrogen_bonds_accepted": 0}, {"atoms": "Si2–F1", "group": "F", "length_ang": 1.573, "bond_order": 0.69, "charge": -0.54, "hydrogen_bonds_accepted": 0, "angle_from_the_leaving_atom": 112}, {"atoms": "Si2–O3", "group": "O(Si)", "length_ang": 1.638, "bond_order": 0.71, "charge": -1.01, "hydrogen_bonds_accepted": 0, "angle_from_the_leaving_atom": 107}, {"atoms": "Si2–O11", "group": "O(Si)", "length_ang": 1.638, "bond_order": 0.71, "charge": -1.01, "hydrogen_bonds_accepted": 0, "angle_from_the_leaving_atom": 107}], "highest_filled_eV": -12.175, "lowest_empty_eV": 0.788}, "etchant_with_its_waters": {"molecules": "HF + 3 H₂O", "highest_filled_eV": -11.694}}, "mechanism": "associative: the centre takes a new group, and the bond breaks afterwards", "lowest_path_found": [{"point": "the reactants' complex", "molecules": "Si₄H₃O₆F + HF + 3 H₂O", "free_energy_at_25_C_kJ_per_mol": {"ωB97M-V": 26.3, "PBE0-D3(BJ)": 29.2, "r²SCAN-D4": 24.3, "LC-ωPBE-D3(BJ)": 28.8, "ωB97M-V in C-PCM": 28.7}, "energy_without_thermal_terms_by_ωB97M-V_kJ_per_mol": -23.9, "centre": "Si2", "centre's_charge": 2.0, "centre's_neighbours": [{"atoms": "Si2–O10", "group": "O(Si), which leaves", "length_ang": 1.635, "bond_order": 0.72, "charge": -1.01, "hydrogen_bonds_accepted": 0}, {"atoms": "Si2–F1", "group": "F", "length_ang": 1.574, "bond_order": 0.69, "charge": -0.54, "hydrogen_bonds_accepted": 0, "angle_from_the_leaving_atom": 113}, {"atoms": "Si2–O3", "group": "O(Si)", "length_ang": 1.636, "bond_order": 0.72, "charge": -1.01, "hydrogen_bonds_accepted": 0, "angle_from_the_leaving_atom": 107}, {"atoms": "Si2–O11", "group": "O(Si)", "length_ang": 1.64, "bond_order": 0.72, "charge": -1.01, "hydrogen_bonds_accepted": 0, "angle_from_the_leaving_atom": 106}]}, {"point": "saddle 1", "what": "Between the two ends of its descents, Si2–F12 forms and H19 moves from F12 to O13.", "unstable_mode_per_cm": "161i", "that_mode_mostly_changes": ["Si2–F12", "O13–H19", "F12–H19"], "free_energy_at_25_C_kJ_per_mol": {"ωB97M-V": 37.7, "PBE0-D3(BJ)": 39.6, "r²SCAN-D4": 34.9, "LC-ωPBE-D3(BJ)": 38.8, "ωB97M-V in C-PCM": 43.0}, "energy_without_thermal_terms_by_ωB97M-V_kJ_per_mol": -10.6, "centre": "Si2", "centre's_charge": 1.98, "centre's_neighbours": [{"atoms": "Si2–O10", "group": "O(Si), which leaves", "length_ang": 1.647, "bond_order": 0.7, "charge": -1.01, "hydrogen_bonds_accepted": 0}, {"atoms": "Si2–F1", "group": "F", "length_ang": 1.581, "bond_order": 0.68, "charge": -0.55, "hydrogen_bonds_accepted": 0, "angle_from_the_leaving_atom": 120}, {"atoms": "Si2–O3", "group": "O(Si)", "length_ang": 1.647, "bond_order": 0.7, "charge": -1.01, "hydrogen_bonds_accepted": 0, "angle_from_the_leaving_atom": 109}, {"atoms": "Si2–O11", "group": "O(Si)", "length_ang": 1.675, "bond_order": 0.66, "charge": -1.02, "hydrogen_bonds_accepted": 0, "angle_from_the_leaving_atom": 102}, {"atoms": "Si2–F12", "group": "FH", "length_ang": 2.386, "bond_order": 0.15, "charge": -0.58, "hydrogen_bonds_accepted": 0, "angle_from_the_leaving_atom": 80}], "other_changing_bonds": [{"atoms": "F12–H19", "length_ang": 1.1, "bond_order": 0.45}, {"atoms": "O13–H19", "length_ang": 1.255, "bond_order": 0.38}]}, {"point": "intermediate 1", "what": "an adduct", "molecules": "Si₄H₃O₆F₂⁻ + H₃O⁺ + 2 H₂O", "free_energy_at_25_C_kJ_per_mol": {"ωB97M-V": 5.5, "PBE0-D3(BJ)": 7.2, "r²SCAN-D4": 1.5, "LC-ωPBE-D3(BJ)": 5.2, "ωB97M-V in C-PCM": 22.0}, "energy_without_thermal_terms_by_ωB97M-V_kJ_per_mol": -52.2, "centre": "Si2", "centre's_charge": 1.96, "centre's_neighbours": [{"atoms": "Si2–O10", "group": "O(Si), which leaves", "length_ang": 1.692, "bond_order": 0.63, "charge": -1.02, "hydrogen_bonds_accepted": 0}, {"atoms": "Si2–F1", "group": "F", "length_ang": 1.631, "bond_order": 0.62, "charge": -0.59, "hydrogen_bonds_accepted": 0, "angle_from_the_leaving_atom": 126}, {"atoms": "Si2–O3", "group": "O(Si)", "length_ang": 1.69, "bond_order": 0.64, "charge": -1.02, "hydrogen_bonds_accepted": 0, "angle_from_the_leaving_atom": 109}, {"atoms": "Si2–O11", "group": "O(Si)", "length_ang": 1.763, "bond_order": 0.56, "charge": -1.04, "hydrogen_bonds_accepted": 0, "angle_from_the_leaving_atom": 94}, {"atoms": "Si2–F12", "group": "F", "length_ang": 1.739, "bond_order": 0.47, "charge": -0.59, "hydrogen_bonds_accepted": 1, "angle_from_the_leaving_atom": 89}], "imaginary_modes_counted_as_real_per_cm": ["12i"]}, {"point": "saddle 2", "what": "Between the two ends of its descents, Si2–O10 breaks and H24 moves from O15 to O10.", "unstable_mode_per_cm": "497i", "that_mode_mostly_changes": ["O15–H24", "O10–H24"], "free_energy_at_25_C_kJ_per_mol": {"ωB97M-V": 7.7, "PBE0-D3(BJ)": 6.7, "r²SCAN-D4": -0.6, "LC-ωPBE-D3(BJ)": 7.3, "ωB97M-V in C-PCM": 12.3}, "energy_without_thermal_terms_by_ωB97M-V_kJ_per_mol": -40.6, "centre": "Si2", "centre's_charge": 1.99, "centre's_neighbours": [{"atoms": "Si2–O10", "group": "OH(Si), which leaves", "length_ang": 2.017, "bond_order": 0.35, "charge": -0.92, "hydrogen_bonds_accepted": 0}, {"atoms": "Si2–F1", "group": "F", "length_ang": 1.653, "bond_order": 0.57, "charge": -0.62, "hydrogen_bonds_accepted": 0, "angle_from_the_leaving_atom": 173}, {"atoms": "Si2–O3", "group": "O(Si)", "length_ang": 1.656, "bond_order": 0.69, "charge": -1.01, "hydrogen_bonds_accepted": 0, "angle_from_the_leaving_atom": 89}, {"atoms": "Si2–O11", "group": "O(Si)", "length_ang": 1.671, "bond_order": 0.66, "charge": -1.01, "hydrogen_bonds_accepted": 1, "angle_from_the_leaving_atom": 88}, {"atoms": "Si2–F12", "group": "F", "length_ang": 1.613, "bond_order": 0.64, "charge": -0.57, "hydrogen_bonds_accepted": 0, "angle_from_the_leaving_atom": 82}], "other_changing_bonds": [{"atoms": "O10–H24", "length_ang": 1.184, "bond_order": 0.43}, {"atoms": "O15–H24", "length_ang": 1.229, "bond_order": 0.4}]}, {"point": "the products' complex", "molecules": "Si₄H₄O₆F₂ + 3 H₂O", "free_energy_at_25_C_kJ_per_mol": {"ωB97M-V": -54.6, "PBE0-D3(BJ)": -56.4, "r²SCAN-D4": -60.6, "LC-ωPBE-D3(BJ)": -51.2, "ωB97M-V in C-PCM": -50.9}, "energy_without_thermal_terms_by_ωB97M-V_kJ_per_mol": -104.3, "centre": "Si2", "centre's_charge": 2.08, "centre's_neighbours": [{"atoms": "Si2–O10", "group": "OH(Si), which leaves", "length_ang": 4.76, "bond_order": 0, "charge": -0.93, "hydrogen_bonds_accepted": 0}, {"atoms": "Si2–F1", "group": "F", "length_ang": 1.586, "bond_order": 0.66, "charge": -0.56, "hydrogen_bonds_accepted": 0}, {"atoms": "Si2–O3", "group": "O(Si)", "length_ang": 1.616, "bond_order": 0.75, "charge": -1.01, "hydrogen_bonds_accepted": 0}, {"atoms": "Si2–O11", "group": "O(Si)", "length_ang": 1.619, "bond_order": 0.74, "charge": -1.01, "hydrogen_bonds_accepted": 0}, {"atoms": "Si2–F12", "group": "F", "length_ang": 1.586, "bond_order": 0.67, "charge": -0.56, "hydrogen_bonds_accepted": 0}], "imaginary_modes_counted_as_real_per_cm": ["45i"]}], "barrier": {"at_25_C_kJ_per_mol": {"ωB97M-V": 37.7, "PBE0-D3(BJ)": 39.6, "r²SCAN-D4": 34.9, "LC-ωPBE-D3(BJ)": 38.8, "ωB97M-V in C-PCM": 43.0}, "range_over_the_methods_kJ_per_mol": 8.1, "that_range_as_percent_of_ωB97M-V's_barrier": 21, "by_ωB97M-V_it_runs": "from the separate reactants to saddle 1", "its_parts_by_ωB97M-V_kJ_per_mol": {"energy_in_a_vacuum": 10.1, "the_continuum": -20.7, "zero_point_energy": -0.4, "thermal_enthalpy": 2.8, "minus_T_times_entropy": 45.9}, "the_same_rise_by_the_structures'_B3LYP-D4_kJ_per_mol": 30.3}, "rates": [{"celsius": 25, "barrier_by_ωB97M-V_kJ_per_mol": 37.7, "log10_of_the_rate_per_second_with_1_mol_per_L_of_etchant": {"ωB97M-V": 6.2, "PBE0-D3(BJ)": 5.8, "r²SCAN-D4": 6.7, "LC-ωPBE-D3(BJ)": 6.0, "ωB97M-V in C-PCM": 5.3}, "log10_of_the_dilute_rate_constant_from_the_separate_reactants_by_ωB97M-V_L_per_mol_s": 6.2}, {"celsius": 80, "barrier_by_ωB97M-V_kJ_per_mol": 47.0, "log10_of_the_rate_per_second_with_1_mol_per_L_of_etchant": {"ωB97M-V": 5.9, "PBE0-D3(BJ)": 5.6, "r²SCAN-D4": 6.3, "LC-ωPBE-D3(BJ)": 5.7, "ωB97M-V in C-PCM": 5.1}}], "another_path": {"mechanism": "associative: the centre takes a new group, and the bond breaks afterwards", "points": ["the reactants' complex", {"point": "saddle 3", "what": "Between the two ends of its descents, Si2–O14 forms.", "unstable_mode_per_cm": "43i", "that_mode_mostly_changes": ["Si2–O14"], "free_energy_at_25_C_kJ_per_mol": {"ωB97M-V": 38.8, "PBE0-D3(BJ)": 42.9, "r²SCAN-D4": 39.0, "LC-ωPBE-D3(BJ)": 41.7, "ωB97M-V in C-PCM": 44.1}, "energy_without_thermal_terms_by_ωB97M-V_kJ_per_mol": -13.8, "centre": "Si2", "centre's_charge": 1.98, "centre's_neighbours": [{"atoms": "Si2–O10", "group": "O(Si), which leaves", "length_ang": 1.649, "bond_order": 0.69, "charge": -1.0, "hydrogen_bonds_accepted": 1}, {"atoms": "Si2–F1", "group": "F", "length_ang": 1.575, "bond_order": 0.69, "charge": -0.54, "hydrogen_bonds_accepted": 0, "angle_from_the_leaving_atom": 116}, {"atoms": "Si2–O3", "group": "O(Si)", "length_ang": 1.639, "bond_order": 0.71, "charge": -1.01, "hydrogen_bonds_accepted": 0, "angle_from_the_leaving_atom": 108}, {"atoms": "Si2–O11", "group": "O(Si)", "length_ang": 1.658, "bond_order": 0.69, "charge": -1.01, "hydrogen_bonds_accepted": 0, "angle_from_the_leaving_atom": 104}, {"atoms": "Si2–O14", "group": "OH₂", "length_ang": 2.713, "bond_order": 0.1, "charge": -0.78, "hydrogen_bonds_accepted": 0, "angle_from_the_leaving_atom": 81}]}, {"point": "intermediate 2", "what": "an adduct", "molecules": "Si₄H₅O₇F + HF + 2 H₂O", "free_energy_at_25_C_kJ_per_mol": {"ωB97M-V": 28.0, "PBE0-D3(BJ)": 28.4, "r²SCAN-D4": 24.8, "LC-ωPBE-D3(BJ)": 25.4, "ωB97M-V in C-PCM": 36.5}, "energy_without_thermal_terms_by_ωB97M-V_kJ_per_mol": -29.1, "centre": "Si2", "centre's_charge": 1.93, "centre's_neighbours": [{"atoms": "Si2–O10", "group": "O(Si), which leaves", "length_ang": 1.679, "bond_order": 0.66, "charge": -1.02, "hydrogen_bonds_accepted": 0}, {"atoms": "Si2–F1", "group": "F", "length_ang": 1.623, "bond_order": 0.62, "charge": -0.58, "hydrogen_bonds_accepted": 0, "angle_from_the_leaving_atom": 131}, {"atoms": "Si2–O3", "group": "O(Si)", "length_ang": 1.733, "bond_order": 0.6, "charge": -1.02, "hydrogen_bonds_accepted": 0, "angle_from_the_leaving_atom": 95}, {"atoms": "Si2–O11", "group": "O(Si)", "length_ang": 1.693, "bond_order": 0.62, "charge": -1.01, "hydrogen_bonds_accepted": 1, "angle_from_the_leaving_atom": 109}, {"atoms": "Si2–O15", "group": "OH₂", "length_ang": 1.873, "bond_order": 0.43, "charge": -0.7, "hydrogen_bonds_accepted": 0, "angle_from_the_leaving_atom": 86}]}, {"point": "held point 1", "what": "No lower saddle was found for this part, in which Si2–F12 forms and H19 moves from F12 to O13. In its place this is the structure relaxed with Si2–F12 held apart, from which DFT falls to the bonded side when it's let go.", "force_left_on_that_bond_eV_per_ang": 0.0, "free_energy_at_25_C_kJ_per_mol": {"ωB97M-V": 39.3, "PBE0-D3(BJ)": 44.9, "r²SCAN-D4": 40.1, "LC-ωPBE-D3(BJ)": 39.6, "ωB97M-V in C-PCM": 47.6}, "energy_without_thermal_terms_by_ωB97M-V_kJ_per_mol": -16.4, "centre": "Si2", "centre's_charge": 1.93, "centre's_neighbours": [{"atoms": "Si2–O10", "group": "O(Si), which leaves", "length_ang": 1.687, "bond_order": 0.64, "charge": -1.02, "hydrogen_bonds_accepted": 0}, {"atoms": "Si2–F1", "group": "F", "length_ang": 1.629, "bond_order": 0.61, "charge": -0.58, "hydrogen_bonds_accepted": 0, "angle_from_the_leaving_atom": 140}, {"atoms": "Si2–O3", "group": "O(Si)", "length_ang": 1.674, "bond_order": 0.65, "charge": -1.02, "hydrogen_bonds_accepted": 0, "angle_from_the_leaving_atom": 106}, {"atoms": "Si2–O11", "group": "O(Si)", "length_ang": 1.731, "bond_order": 0.6, "charge": -1.02, "hydrogen_bonds_accepted": 0, "angle_from_the_leaving_atom": 94}, {"atoms": "Si2–F12", "group": "FH", "length_ang": 3.28, "bond_order": 0, "charge": -0.58, "hydrogen_bonds_accepted": 0, "angle_from_the_leaving_atom": 69}, {"atoms": "Si2–O14", "group": "OH₂", "length_ang": 1.888, "bond_order": 0.42, "charge": -0.68, "hydrogen_bonds_accepted": 0, "angle_from_the_leaving_atom": 85}]}, {"point": "intermediate 3", "what": "an adduct", "molecules": "Si₄H₅O₇F₂⁻ + H₃O⁺ + H₂O", "free_energy_at_25_C_kJ_per_mol": {"ωB97M-V": 8.9, "PBE0-D3(BJ)": 17.7, "r²SCAN-D4": 3.7, "LC-ωPBE-D3(BJ)": 10.9, "ωB97M-V in C-PCM": 29.1}, "energy_without_thermal_terms_by_ωB97M-V_kJ_per_mol": -57.1, "centre": "Si2", "centre's_charge": 1.89, "centre's_neighbours": [{"atoms": "Si2–O10", "group": "O(Si), which leaves", "length_ang": 1.79, "bond_order": 0.52, "charge": -0.97, "hydrogen_bonds_accepted": 1}, {"atoms": "Si2–F1", "group": "F", "length_ang": 1.68, "bond_order": 0.53, "charge": -0.63, "hydrogen_bonds_accepted": 0, "angle_from_the_leaving_atom": 93}, {"atoms": "Si2–O3", "group": "O(Si)", "length_ang": 1.758, "bond_order": 0.56, "charge": -1.03, "hydrogen_bonds_accepted": 0, "angle_from_the_leaving_atom": 94}, {"atoms": "Si2–O11", "group": "O(Si)", "length_ang": 1.75, "bond_order": 0.56, "charge": -1.03, "hydrogen_bonds_accepted": 0, "angle_from_the_leaving_atom": 96}, {"atoms": "Si2–F12", "group": "F", "length_ang": 1.714, "bond_order": 0.49, "charge": -0.6, "hydrogen_bonds_accepted": 1, "angle_from_the_leaving_atom": 92}, {"atoms": "Si2–O15", "group": "OH₂", "length_ang": 1.97, "bond_order": 0.35, "charge": -0.66, "hydrogen_bonds_accepted": 0, "angle_from_the_leaving_atom": 177}]}, {"point": "saddle 4", "what": "Between the two ends of its descents, Si2–O14 breaks.", "unstable_mode_per_cm": "83i", "that_mode_mostly_changes": ["Si2–O14"], "free_energy_at_25_C_kJ_per_mol": {"ωB97M-V": 19.2, "PBE0-D3(BJ)": 23.2, "r²SCAN-D4": 12.8, "LC-ωPBE-D3(BJ)": 20.7, "ωB97M-V in C-PCM": 31.6}, "energy_without_thermal_terms_by_ωB97M-V_kJ_per_mol": -37.6, "centre": "Si2", "centre's_charge": 1.94, "centre's_neighbours": [{"atoms": "Si2–O10", "group": "O(Si), which leaves", "length_ang": 1.818, "bond_order": 0.49, "charge": -0.99, "hydrogen_bonds_accepted": 1}, {"atoms": "Si2–F1", "group": "F", "length_ang": 1.671, "bond_order": 0.55, "charge": -0.62, "hydrogen_bonds_accepted": 0, "angle_from_the_leaving_atom": 165}, {"atoms": "Si2–O3", "group": "O(Si)", "length_ang": 1.718, "bond_order": 0.6, "charge": -1.02, "hydrogen_bonds_accepted": 0, "angle_from_the_leaving_atom": 90}, {"atoms": "Si2–O11", "group": "O(Si)", "length_ang": 1.682, "bond_order": 0.64, "charge": -1.02, "hydrogen_bonds_accepted": 0, "angle_from_the_leaving_atom": 96}, {"atoms": "Si2–F12", "group": "F", "length_ang": 1.649, "bond_order": 0.59, "charge": -0.6, "hydrogen_bonds_accepted": 0, "angle_from_the_leaving_atom": 85}, {"atoms": "Si2–O14", "group": "OH₂", "length_ang": 2.886, "bond_order": 0.06, "charge": -0.73, "hydrogen_bonds_accepted": 1, "angle_from_the_leaving_atom": 84}]}, "intermediate 1", "saddle 2", "the products' complex"], "barrier_at_25_C_kJ_per_mol": {"ωB97M-V": 39.3, "PBE0-D3(BJ)": 44.9, "r²SCAN-D4": 40.1, "LC-ωPBE-D3(BJ)": 41.7, "ωB97M-V in C-PCM": 47.6}}, "net_reaction": {"about": "That bond's reaction with the neutral reagent, between separate molecules in the continuum with no explicit water, each at 1 mol/L but for water, which is pure. Against eight measured equilibria, ωB97M-V's net reactions are 28 kJ/mol (109%) too favourable for the four in which HF replaces a borate's OH, and 6 (47%) off on average for the rest. Against the NBS tables (Wagman et al., J. Phys. Chem. Ref. Data 11, Suppl. 2, 1982), ωB97M-V in SMD hydrates a lone HF 14 kJ/mol (43%) too weakly, and a water 4 kJ/mol (16%) too strongly, which by itself makes the side with HF too high.", "smiles": "F + F[Si]12O[SiH]3O[SiH](O[SiH](O3)O1)O2 >> O[SiH]1O[SiH]2O[SiH](O1)O[Si](F)(F)O2", "free_energy_at_25_C_kJ_per_mol": {"ωB97M-V": -80.3, "PBE0-D3(BJ)": -82.3, "r²SCAN-D4": -89.4, "LC-ωPBE-D3(BJ)": -77.5, "CCSD(T)": -84.5, "ωB97M-V in C-PCM": -78.8}, "energy_without_thermal_terms_by_ωB97M-V_kJ_per_mol": -112.2}, "other_saddles_or_held_points": {"about": "These are the structures' own B3LYP-D4 energies, with no thermal terms, above the reactants' complex. None is on the paths above.", "list": [{"between": ["the products' complex", "intermediate 3"], "is_a_saddle": true, "energy_kJ_per_mol": -18.1, "changing_bonds_ang": ["Si–O 1.93", "O–H 1.25", "O–H 1.18"]}, {"between": ["intermediate 2", "an adduct"], "is_a_saddle": true, "energy_kJ_per_mol": 5.5, "changing_bonds_ang": ["F–H 1.41", "F–H 1.19", "O–H 1.04", "O–H 1.15"]}]}, "starts_in_the_search": 8865, "series": ["SiF with three bridges to a siloxane cage, in which what changes is the cage", "SiR with three bridges to the cage Si₄O₆, in which what changes is the group R on the centre", "SiF–O at a corner of the cage Si₄O₆, whose other corners bear H with each etchant"], "structures_ang": {"the separate cluster": ["F -0.163 0.864 -3.147", "Si -0.085 0.448 -1.631", "O 0.970 1.374 -0.787", "Si 1.143 1.030 0.836", "O -0.401 1.107 1.436", "Si -1.578 0.168 0.741", "O -0.970 -1.375 0.785", "Si 0.524 -1.666 0.128", "O 1.533 -0.581 0.873", "O 0.401 -1.105 -1.438", "O -1.532 0.581 -0.875", "H 2.094 1.893 1.518", "H -2.894 0.312 1.342", "H 0.960 -3.050 0.219"], "the reactants' complex": ["F -0.069 -0.449 -2.922", "Si 0.785 -0.043 -1.663", "O 0.152 1.240 -0.869", "Si 0.963 1.769 0.490", "O 2.508 2.053 -0.066", "Si 3.324 0.828 -0.825", "O 3.270 -0.450 0.229", "Si 1.791 -0.949 0.808", "O 1.124 0.426 1.443", "O 0.914 -1.258 -0.576", "O 2.316 0.375 -2.077", "F -1.814 1.199 1.555", "O -2.338 -1.733 -0.755", "O -1.181 -1.548 1.738", "O -2.982 0.844 -0.523", "H 0.382 2.934 1.130", "H 4.664 1.183 -1.264", "H 1.889 -2.074 1.721", "H -2.315 1.083 0.663", "H -1.934 -1.798 0.146", "H -3.107 -2.323 -0.734", "H -1.682 -1.953 2.462", "H -1.329 -0.586 1.835", "H -2.541 1.347 -1.227", "H -2.789 -0.119 -0.717"], "saddle 1": ["F 2.481 -1.795 1.504", "Si 1.835 -0.693 0.574", "O 1.665 0.841 1.150", "Si 1.286 2.046 0.081", "O 2.498 2.037 -1.045", "Si 2.823 0.594 -1.806", "O 1.379 0.173 -2.516", "Si 0.062 0.008 -1.528", "O -0.053 1.471 -0.732", "O 0.528 -1.066 -0.356", "O 3.028 -0.492 -0.584", "F 0.219 -1.089 2.284", "O -2.044 -0.791 1.706", "O -2.530 1.665 0.730", "O -2.523 -2.445 -0.362", "H 1.065 3.339 0.711", "H 3.933 0.669 -2.744", "H -1.159 -0.367 -2.221", "H -0.831 -0.929 1.999", "H -2.229 0.133 1.378", "H -2.251 -1.404 0.948", "H -2.487 2.372 1.394", "H -1.739 1.794 0.172", "H -1.731 -2.979 -0.533", "H -3.227 -3.093 -0.202"], "intermediate 1": ["F 2.675 -1.820 1.427", "Si 1.683 -0.732 0.726", "O 1.585 0.895 1.173", "Si 1.250 2.063 0.075", "O 2.493 2.080 -1.016", "Si 2.838 0.602 -1.711", "O 1.440 0.214 -2.540", "Si 0.100 0.020 -1.591", "O -0.063 1.483 -0.789", "O 0.491 -1.066 -0.427", "O 2.933 -0.453 -0.484", "F 0.555 -1.145 1.984", "O -1.988 -0.792 1.688", "O -2.452 1.527 0.741", "O -2.672 -2.384 -0.199", "H 0.982 3.368 0.667", "H 4.002 0.662 -2.589", "H -1.097 -0.328 -2.345", "H -1.001 -0.898 1.816", "H -2.171 0.166 1.343", "H -2.267 -1.449 0.949", "H -2.421 2.235 1.404", "H -1.688 1.689 0.148", "H -1.899 -2.876 -0.523", "H -3.310 -3.064 0.074"], "saddle 2": ["F -0.624 -1.742 2.453", "Si 0.091 -1.123 1.097", "O 0.613 -2.574 0.494", "Si 0.226 -3.161 -0.994", "O -1.372 -2.755 -1.208", "Si -1.818 -1.160 -1.130", "O -0.829 -0.384 -2.204", "Si 0.804 -0.584 -1.986", "O 1.051 -2.220 -2.077", "O 1.076 -0.204 -0.405", "O -1.336 -0.648 0.368", "F 1.006 -0.137 1.986", "O -1.975 2.115 0.817", "O 0.398 3.359 1.290", "O 2.178 1.879 0.109", "H 0.487 -4.584 -1.147", "H -3.235 -0.935 -1.379", "H 1.603 0.176 -2.940", "H 0.533 3.401 2.250", "H -2.636 2.208 1.520", "H -1.829 1.153 0.732", "H -0.480 2.911 1.168", "H 1.515 2.471 0.603", "H 1.626 0.805 -0.125", "H 2.929 1.734 0.708"], "the products' complex": ["F -0.167 2.878 -0.695", "Si 1.217 2.106 -0.759", "O 1.891 2.024 0.708", "Si 2.454 0.680 1.510", "O 2.790 -0.387 0.288", "Si 1.546 -0.836 -0.704", "O 0.387 -1.435 0.290", "Si 0.086 -1.132 1.905", "O 1.210 0.012 2.331", "O -1.422 -0.617 2.118", "O 1.002 0.607 -1.331", "F 2.124 2.956 -1.743", "O -2.187 0.185 -1.937", "O -1.923 -2.442 -1.149", "O -2.467 1.211 0.569", "H 3.598 1.005 2.348", "H 1.921 -1.764 -1.760", "H 0.299 -2.347 2.691", "H -1.815 0.110 1.537", "H -1.305 0.434 -2.253", "H -2.114 -0.781 -1.739", "H -1.682 -3.092 -1.827", "H -1.108 -2.303 -0.632", "H -1.974 2.045 0.599", "H -2.364 0.884 -0.364"], "saddle 3": ["F 2.738 -0.651 1.444", "Si 1.808 -0.531 0.178", "O 0.954 -1.850 -0.286", "Si 0.115 -1.771 -1.719", "O 1.269 -1.417 -2.857", "Si 2.215 -0.074 -2.612", "O 1.137 1.180 -2.451", "Si -0.034 1.050 -1.289", "O -0.792 -0.387 -1.605", "O 0.802 0.775 0.132", "O 2.841 -0.270 -1.092", "F -2.251 -1.576 1.106", "O -2.908 0.743 1.307", "O 0.231 -1.124 2.304", "O -0.693 1.909 2.297", "H -0.658 -2.969 -2.008", "H 3.215 0.140 -3.646", "H -0.927 2.194 -1.206", "H -2.543 -0.601 1.152", "H -3.143 1.156 0.460", "H -2.124 1.250 1.656", "H -0.635 -1.342 1.906", "H 0.051 -0.350 2.859", "H -0.014 1.639 1.649", "H -0.655 2.878 2.322"], "intermediate 2": ["F -0.490 2.586 0.596", "Si -0.547 0.964 0.559", "O -2.248 1.024 0.232", "Si -3.174 -0.267 -0.118", "O -2.429 -1.002 -1.418", "Si -0.811 -1.296 -1.245", "O -0.684 -2.205 0.138", "Si -1.375 -1.636 1.542", "O -2.954 -1.336 1.142", "O -0.677 -0.168 1.792", "O -0.117 0.160 -0.867", "F 2.793 2.606 -0.538", "O 1.829 1.403 -2.388", "O 2.529 -1.150 1.287", "O 1.251 1.104 1.066", "H -4.581 0.021 -0.370", "H -0.203 -1.926 -2.410", "H -1.225 -2.553 2.663", "H 2.412 2.137 -1.370", "H 1.087 0.920 -1.953", "H 1.417 1.984 -3.049", "H 2.529 -1.471 2.203", "H 2.091 -1.853 0.779", "H 1.833 1.729 0.568", "H 1.747 0.224 1.160"], "held point 1": ["F 0.325 -0.887 2.650", "Si 0.649 -0.383 1.136", "O 2.036 0.550 1.045", "Si 2.996 0.518 -0.291", "O 3.498 -1.053 -0.463", "Si 2.293 -2.203 -0.532", "O 1.389 -1.773 -1.864", "Si 0.696 -0.269 -1.777", "O 1.977 0.775 -1.580", "O -0.121 -0.225 -0.356", "O 1.345 -1.923 0.763", "F -2.333 -1.745 1.226", "O -3.295 -0.219 -0.448", "O -0.411 1.091 1.653", "O -2.013 2.204 -0.090", "H 4.098 1.470 -0.237", "H 2.821 -3.559 -0.629", "H -0.125 0.054 -2.937", "H -2.726 -1.122 0.556", "H -2.902 0.682 -0.354", "H -4.251 -0.104 -0.330", "H -0.833 1.094 2.527", "H -1.016 1.543 0.983", "H -2.538 2.954 0.235", "H -1.557 2.530 -0.884"], "intermediate 3": ["F 1.177 0.314 1.672", "Si 0.554 0.667 0.152", "O -0.712 1.628 0.902", "Si -2.262 1.737 0.455", "O -2.281 2.203 -1.145", "Si -1.319 1.275 -2.138", "O -1.950 -0.264 -2.001", "Si -1.971 -0.903 -0.472", "O -2.852 0.174 0.429", "O -0.428 -0.828 0.088", "O 0.149 1.220 -1.458", "F 1.913 -0.132 -0.521", "O 2.984 -2.310 0.604", "O 0.619 -2.848 1.190", "O 1.716 2.255 0.236", "H -3.084 2.612 1.287", "H -1.337 1.748 -3.519", "H -2.524 -2.253 -0.431", "H 2.760 -1.474 0.131", "H 1.650 -2.719 0.991", "H 3.365 -2.902 -0.064", "H 0.486 -2.814 2.155", "H 0.153 -2.016 0.771", "H 1.729 2.698 1.102", "H 1.466 2.932 -0.417"], "saddle 4": ["F 0.314 -1.843 2.203", "Si 0.271 -1.159 0.679", "O 1.360 0.054 1.220", "Si 2.655 0.592 0.390", "O 3.425 -0.767 -0.187", "Si 2.515 -1.839 -1.074", "O 1.874 -0.922 -2.303", "Si 0.992 0.410 -1.844", "O 2.051 1.339 -0.967", "O -0.124 -0.143 -0.776", "O 1.254 -2.265 -0.121", "F -1.284 -1.694 0.554", "O -3.133 1.832 0.524", "O -1.190 0.883 2.102", "O -2.561 0.294 -1.329", "H 3.546 1.457 1.156", "H 3.293 -2.971 -1.563", "H 0.417 1.123 -2.979", "H -4.000 1.671 0.930", "H -2.884 0.947 -0.539", "H -2.455 1.560 1.201", "H -1.364 0.636 3.023", "H -0.303 1.279 2.108", "H -3.092 -0.521 -1.295", "H -1.579 0.047 -1.112"]}, "run_times": ["search by a learned potential (OrbMol-v2) plus a model of solvation (25 atoms): 782 s on 32 vCPUs (AMD EPYC).", "convergence of saddles, with the descents to their ends, by B3LYP-D4 in C-PCM water, in PySCF, 7 runs (25 atoms): 497 to 995 s each on 16 vCPUs (AMD EPYC).", "relaxation of the lowest candidates by B3LYP-D4 in C-PCM water, in PySCF, 6 runs (25 atoms): 88 to 683 s each on 16 vCPUs (AMD EPYC, Intel Xeon).", "vibrations by B3LYP-D4 in C-PCM water, in PySCF, 10 runs (25 atoms): 541 to 1,042 s each on 32 vCPUs (AMD EPYC, Intel Xeon).", "def2-TZVPD single points in PySCF, in four functionals in SMD water, and in ωB97M-V also in C-PCM and a vacuum, 11 runs (25 atoms): 520 to 961 s each on 8 vCPUs (AMD EPYC, Intel Xeon).", "search by a learned potential (OrbMol-v2) plus a model of solvation, 3 runs (11 to 16 atoms): 17 to 238 s each on 16 vCPUs (AMD EPYC, Intel Xeon).", "relaxation of the lowest candidates by B3LYP-D4 in C-PCM water, in PySCF, 2 runs (14 to 16 atoms): 42 to 162 s each on 8 vCPUs (AMD EPYC).", "vibrations by B3LYP-D4 in C-PCM water, in PySCF, 2 runs (14 to 16 atoms): 225 to 261 s each on 16 vCPUs (AMD EPYC).", "relaxation of the lowest candidates by B3LYP-D4 in C-PCM water, in PySCF, 2 runs (2 to 11 atoms): 12 to 117 s each on 4 vCPUs (AMD EPYC).", "vibrations by B3LYP-D4 in C-PCM water, in PySCF, 2 runs (2 to 11 atoms): 7 to 113 s each on 4 vCPUs (AMD EPYC).", "search by a learned potential (OrbMol-v2) plus a model of solvation (2 atoms): 11 s on 4 vCPUs (AMD EPYC).", "def2-TZVPD single points in PySCF, in four functionals in SMD water, and in ωB97M-V also in C-PCM and a vacuum, 4 runs (2 to 16 atoms): 11 to 403 s each on 4 vCPUs (AMD EPYC)."]}